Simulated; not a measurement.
{"material": "I-4 Ni₃P(101) on Cmcm CaTi₂O₄(001)", "family": "joints between two conductors", "design": {"substrate": "CaTi2O4", "film": "Ni3P", "fit": 1}, "method": "One abrupt interface between two stoichiometric slabs in vacuum, at 0 K, with the film strained to the substrate. Indices are on the axes of each space group's standard setting. Each crystal was relaxed beforehand in r²SCAN+rVV10 in VASP. The learned potential PET-MAD ranked its faces and endings, and with D3 chose the arrangement, and but for magnetic metals and some other magnets set the film's thinning and inner displacements and each slab's far face, which DFT holds as they are. r²SCAN+rVV10 in our DFT code (PAW, 480 eV, dipole correction) relaxed up to 6 Å on each side of the interface, and the same atoms of each slab alone, for up to three pairs of endings. The values are those of the pair with the highest work of separation less the cost of its two cuts, which is the potential's less what the bare slabs gain in DFT.", "check_against_measurements": {"summary": "The works were compared with published values for 30 pairs. The 6 pairs of solid elements, whose values rest on estimated surface energies, were 0.27 J/m² off (root mean square), but the 24 of a metal on a carbide, nitride or boride, mostly measured as liquid drops and then raised by 28% (the median by which the solid metals' calculated surface energies exceed their liquids' measured surface tensions), were 1.3 J/m² too high on average, and their differences hardly beat predicting none (1.15 against 1.26 J/m²). The work functions of 41 faces, nearly all of elements, were 0.31 eV off, and 0.11 eV too low on average. Works between other compounds, and the distance, are unchecked. About a fifth of the library was added after this comparison: most of its magnets, ordered alloys and semimetals, every crystal of over 24 atoms, and those with Pr, Nd or a noble gas.", "properties": {"work of separation": {"bar": "missed, with an error in a change of 1.18 J/m², against a bar of 0.45 and 1.44 for predicting no change", "least_change_taken_as_resolved": "1.45 J/m²"}, "contact potential": {"bar": "missed, with an error in a change of 0.41 eV, against a bar of 0.30 and 0.82 for predicting no change", "least_change_taken_as_resolved": "0.45 eV"}}}, "warnings": ["Nothing tests how far the two crystals would react in time, or whether this interface could be grown. Other faces, endings or oxygen contents can give very different values."], "substrate": {"formula": "CaTi2O4", "space_group": "Cmcm", "lattice_lengths_A": [3.07, 9.7, 10.027], "face": "(001)", "cells_in_the_ending": 1, "outer_planes_before_relaxing": "CaO, O at 1.4 Å, Ti at 1.9 Å, O at 2.5 Å", "on_the_relaxed_bare_face": "each element's outermost atom lies at a depth of 0.0 Å for Ca, 0.1 Å for O and 1.7 Å for Ti", "bare_work_function_eV": 2.68}, "film": {"formula": "Ni3P", "space_group": "I-4", "lattice_lengths_A": [8.844, 8.844, 4.317], "face": "(101)", "cells_in_the_ending": 1, "outer_planes_before_relaxing": "Ni₂, P at 0.6 Å, Ni₃ at 1.2 Å, P at 1.4 Å (the cut goes through a plane of Ni₃, and leaves it partly filled, with Ni₂)", "on_the_relaxed_bare_face": "each element's outermost atom lies at a depth of 0.0 Å for Ni and 0.5 Å for P", "note": "The lattice lengths are the unstrained crystal's, and the bare levels the strained film's.", "bare_work_function_eV": 4.78}, "fit": "1 cell of Ni₃P(101) on 3 of CaTi₂O₄(001), with [1-1-1] along [310], in 44.7 Å² and 111 atoms; the film is strained by +4.1% and −1.4% in the plane and −1.4% along its normal", "values": {"work_of_separation_J_per_m2": 2.37, "shortest_distance_across_A": 1.91, "contact_potential_eV": 2.1}, "standard_errors": {}, "definitions": {"work_of_separation_J_per_m2": "The energy to part the interface into two relaxed slabs, with the film still strained.", "shortest_distance_across_A": "The shortest distance between an atom of the substrate and one of the film.", "contact_potential_eV": "The film's work function less the substrate's, on the bare faces that join."}, "search": ["the learned potential PET-MAD, with D3's dispersion, relaxed 96 placings of 6 pairs of endings, and has a work of separation of 2.36 J/m² for this one", "CaTi₂O₄ ends, before relaxing and in one cell of its face, in CaO, O at 1.4 Å, Ti at 1.9 Å, O at 2.5 Å", "Ni₃P ends, before relaxing and in one cell of its face, in Ni₂, P at 0.6 Å, Ni₃ at 1.2 Å, P at 1.4 Å (the cut goes through a plane of Ni₃, and leaves it partly filled, with Ni₂)"], "other_endings": ["in the same DFT with CaTi₂O₄ ending in O, Ti at 0.4 Å, O at 1.1 Å, Ti at 1.7 Å, which ranks 0.20 J/m² behind: contact potential +1.92 eV and work of separation 2.19 J/m², with a bare work function of 2.86 eV for CaTi₂O₄ and Ni–O nearest across (its joined cell's furthest atom, of O, moved 0.35 Å)", "in the same DFT with CaTi₂O₄ ending in O, Ti at 0.4 Å, O at 1.1 Å, Ti at 1.7 Å and Ni₃P ending in Ni₃, P at 0.3 Å, NiP at 0.7 Å, Ni₂ at 1.2 Å, which ranks 0.22 J/m² behind: contact potential +1.99 eV and work of separation 2.17 J/m², with a bare work function of 2.86 eV for CaTi₂O₄, a bare work function of 4.85 eV for Ni₃P and Ni–O nearest across (its joined cell's furthest atom, of Ni, moved 0.32 Å)"], "bonding": "shortest distance across 1.91 Å (Ni–O, the film's atom first); contacts within 1.17 times their covalent radii and 0.7 Å of both atoms' shortest: Ni–O 4.5 per nm² at 1.91–1.97 Å, Ni–Ca 9.0 per nm² at 2.74–3.28 Å, P–Ca 6.7 per nm² at 2.85–3.31 Å", "structure": {"cell_A": [[4.605, 4.85, 0.0], [-4.605, 4.85, 0.0], [0.0, 0.0, 40.32]], "symbols": "O Ti O Ti O Ca O O Ti O Ti O Ca O O Ti O Ti O Ca O O Ti O Ti O Ca O O Ti O Ti O Ca O O Ti O Ti O Ca O O Ti O Ti O Ca O O Ti O Ti O Ca O O Ti O Ti O Ca O Ni Ni Ni Ni P Ni Ni Ni P P Ni Ni Ni P Ni Ni Ni Ni Ni Ni P Ni Ni Ni P P Ni Ni Ni P Ni Ni Ni Ni Ni Ni P Ni Ni Ni P P Ni Ni Ni P Ni Ni", "substrate_atoms": 63, "positions_from_the_learned_potential_A": [[1.53, 7.36, 7.14], [-0.0, 6.23, 7.72], [-1.54, 4.95, 8.22], [-3.07, 3.7, 8.76], [-0.0, 7.14, 9.32], [1.54, 5.99, 10.7], [-3.07, 4.26, 10.67], [0.0, 7.11, 12.09], [-3.07, 3.65, 12.52], [-1.54, 4.85, 13.16], [0.0, 6.05, 13.81], [1.54, 7.44, 14.24], [-0.0, 8.53, 15.67], [0.0, 5.44, 15.67], [1.54, 7.4, 17.07], [0.01, 6.06, 17.52], [-1.52, 4.82, 18.1], [-3.08, 3.65, 18.81], [-0.01, 7.08, 19.24], [1.5, 6.18, 20.8], [-3.12, 4.31, 20.45], [-1.54, 7.36, 7.14], [-3.07, 6.23, 7.72], [-0.0, 0.1, 8.22], [3.07, 3.7, 8.76], [1.53, 2.29, 9.32], [-1.53, 5.99, 10.7], [3.07, 4.26, 10.67], [1.54, 2.26, 12.09], [3.07, 3.65, 12.52], [0.0, 0.0, 13.16], [-3.07, 6.05, 13.81], [-1.54, 7.44, 14.24], [1.54, 3.68, 15.67], [-3.07, 5.44, 15.67], [-1.54, 7.4, 17.08], [-3.08, 6.06, 17.52], [-0.01, 9.64, 18.03], [3.06, 3.64, 18.82], [1.53, 2.22, 19.26], [-1.54, 5.87, 20.68], [3.06, 4.39, 20.47], [-0.0, 2.51, 7.14], [3.07, 6.23, 7.72], [1.53, 4.95, 8.22], [0.0, 3.7, 8.76], [-1.54, 2.29, 9.32], [0.0, 1.14, 10.7], [-0.0, 4.26, 10.67], [-1.54, 2.26, 12.09], [0.0, 3.65, 12.52], [1.54, 4.85, 13.16], [3.07, 6.05, 13.81], [0.0, 2.59, 14.24], [-1.54, 3.68, 15.67], [3.07, 5.44, 15.67], [-0.0, 2.56, 17.09], [3.07, 6.06, 17.53], [1.54, 4.8, 18.05], [0.03, 3.62, 18.85], [-1.51, 2.24, 19.27], [-0.0, 1.11, 20.89], [0.1, 4.33, 20.52], [-0.14, 4.64, 33.12], [-1.9, 6.64, 33.18], [2.36, 4.25, 32.92], [0.21, 0.73, 32.58], [0.81, 2.77, 32.72], [-2.38, 4.45, 32.12], [1.45, 6.46, 31.9], [-0.35, 8.13, 31.6], [-0.74, 5.93, 31.55], [3.18, 5.2, 31.22], [-0.86, 2.52, 31.23], [0.87, 4.33, 30.88], [-2.68, 6.85, 30.86], [-2.98, 3.25, 30.47], [-4.13, 5.12, 30.06], [-1.37, 4.65, 29.82], [0.0, 6.71, 29.54], [2.81, 3.81, 29.47], [2.44, 6.28, 29.34], [0.17, 2.62, 28.93], [0.8, 4.7, 28.75], [-2.36, 6.34, 28.36], [-3.08, 3.57, 28.23], [4.26, 5.17, 27.78], [-0.76, 7.79, 27.76], [-1.4, 2.21, 27.39], [-0.8, 4.34, 27.31], [0.91, 6.29, 27.17], [1.94, 3.86, 27.09], [-2.98, 5.14, 26.64], [0.49, 2.16, 26.22], [-1.37, 6.49, 26.03], [-0.01, 8.58, 25.8], [2.85, 5.66, 25.71], [-2.21, 3.26, 25.55], [0.08, 4.44, 25.0], [0.69, 6.55, 24.98], [2.29, 3.4, 24.65], [-3.15, 5.42, 24.39], [-0.48, 2.13, 23.87], [3.91, 4.79, 23.89], [-1.6, 4.03, 23.51], [-0.94, 6.22, 23.45], [0.89, 8.06, 23.38], [1.88, 5.68, 23.46], [1.57, 2.28, 22.97], [0.31, 4.05, 22.47], [3.0, 3.72, 22.27]], "relaxed_positions_A": [[1.53, 7.36, 7.14], [-0.0, 6.23, 7.72], [-1.54, 4.95, 8.22], [-3.07, 3.7, 8.76], [-0.0, 7.14, 9.32], [1.54, 5.99, 10.7], [-3.07, 4.26, 10.67], [0.0, 7.11, 12.09], [-3.07, 3.65, 12.52], [-1.54, 4.85, 13.16], [0.0, 6.05, 13.81], [1.54, 7.44, 14.24], [0.0, 8.53, 15.67], [0.0, 5.44, 15.67], [1.54, 7.4, 17.08], [0.01, 6.05, 17.52], [-1.52, 4.8, 18.09], [-3.08, 3.67, 18.81], [-0.02, 7.09, 19.25], [1.52, 6.2, 20.8], [-3.11, 4.33, 20.45], [-1.54, 7.36, 7.14], [-3.07, 6.23, 7.72], [-0.0, 0.1, 8.22], [3.07, 3.7, 8.76], [1.53, 2.29, 9.32], [-1.53, 5.99, 10.7], [3.07, 4.26, 10.67], [1.54, 2.26, 12.09], [3.07, 3.65, 12.52], [0.0, 0.0, 13.16], [-3.07, 6.05, 13.81], [-1.54, 7.44, 14.24], [1.54, 3.68, 15.67], [-3.07, 5.44, 15.67], [-1.54, 7.4, 17.09], [-3.07, 6.05, 17.52], [-0.02, 9.63, 18.02], [3.05, 3.64, 18.83], [1.53, 2.22, 19.26], [-1.54, 5.89, 20.69], [3.06, 4.39, 20.48], [-0.0, 2.51, 7.14], [3.07, 6.23, 7.72], [1.53, 4.95, 8.22], [0.0, 3.7, 8.76], [-1.54, 2.29, 9.32], [0.0, 1.14, 10.7], [-0.0, 4.26, 10.67], [-1.54, 2.26, 12.09], [0.0, 3.65, 12.52], [1.54, 4.85, 13.16], [3.07, 6.05, 13.81], [0.0, 2.59, 14.24], [-1.54, 3.68, 15.67], [3.07, 5.44, 15.67], [-0.0, 2.56, 17.1], [3.07, 6.06, 17.52], [1.54, 4.79, 18.03], [0.04, 3.63, 18.86], [-1.51, 2.24, 19.28], [-0.0, 1.12, 20.89], [0.1, 4.34, 20.52], [-0.16, 4.65, 33.15], [-1.92, 6.65, 33.22], [2.34, 4.26, 32.96], [0.2, 0.74, 32.62], [0.79, 2.78, 32.76], [-2.39, 4.46, 32.15], [1.44, 6.46, 31.94], [-0.36, 8.14, 31.64], [-0.76, 5.94, 31.59], [3.16, 5.21, 31.26], [-0.87, 2.53, 31.27], [0.86, 4.34, 30.92], [-2.69, 6.85, 30.9], [-2.99, 3.26, 30.51], [-4.14, 5.13, 30.09], [-1.39, 4.66, 29.86], [-0.01, 6.72, 29.58], [2.79, 3.82, 29.5], [2.43, 6.29, 29.38], [0.16, 2.63, 28.97], [0.79, 4.71, 28.79], [-2.37, 6.35, 28.39], [-3.09, 3.58, 28.26], [4.25, 5.18, 27.82], [-0.78, 7.8, 27.79], [-1.42, 2.21, 27.42], [-0.83, 4.35, 27.34], [0.88, 6.3, 27.21], [1.93, 3.87, 27.11], [-3.0, 5.16, 26.66], [0.47, 2.17, 26.24], [-1.4, 6.53, 26.06], [-0.03, 8.61, 25.82], [2.82, 5.67, 25.72], [-2.23, 3.27, 25.57], [0.07, 4.45, 25.05], [0.68, 6.57, 25.02], [2.28, 3.42, 24.63], [-3.15, 5.42, 24.39], [-0.49, 2.15, 23.9], [3.89, 4.81, 23.91], [-1.59, 4.04, 23.54], [-0.94, 6.24, 23.51], [0.87, 8.06, 23.42], [1.85, 5.68, 23.48], [1.57, 2.28, 22.96], [0.29, 4.05, 22.46], [3.0, 3.74, 22.27]], "largest_force_eV_per_A": 0.018}, "run_times": ["structure search with the learned potential PET-MAD and D3 (111 atoms): 506 s on 16 vCPUs (AMD EPYC).", "r²SCAN+rVV10 relaxation of a slab in our DFT code, 3 runs (48 to 111 atoms): 89 to 671 s each on 16 vCPUs (Intel Xeon).", "r²SCAN+rVV10 single point of a slab in our DFT code, 3 runs (48 to 111 atoms): 90 to 563 s each on 16 vCPUs (Intel Xeon).", "r²SCAN+rVV10 relaxation of a slab in our DFT code, 5 runs (63 to 111 atoms): 364 to 4,847 s each on 16 vCPUs (AMD EPYC, Intel Xeon).", "r²SCAN+rVV10 single point of a slab in our DFT code, 4 runs (63 to 111 atoms): 137 to 2,608 s each on 16 vCPUs (AMD EPYC, Intel Xeon)."]}